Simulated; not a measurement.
{"formula": "Li4HfRuO6", "space_group": "C2", "property": "electric field gradients and quadrupole couplings", "method": {"name": "r²SCAN", "program": "dft", "known_error": "In our tests on 74 crystals, none a known magnet or with a U, 83 quadrupole couplings lay typically 10% from the measured ones, but small ones can be far off, and in four salts with nearly degenerate d orbitals Fe's Mössbauer splittings were mostly 1.6 to 3 times too large."}, "notes": ["The gradients are for atoms at rest. Vzz is the tensor's principal value of largest size. A coupling is the size of eQVzz/h, for the isotope's tabulated quadrupole moment Q (Stone, IAEA, INDC(NDS)-0833, 2021). A site's number counts its element's sites in the structure's order.", "Spin–orbit coupling is left out, which can move the gradients at and beside Hf. In our tests it moved some heavy elements' by next to nothing, and Bi's in Bi₂Se₃ by over half.", "The gradients are those of the magnetic state, whose order, uneven filling of the orbitals or slight distortion can give a site a gradient or an asymmetry that the structure's symmetry forbids. Where it makes a site's atoms differ, the largest is given. An NQR line leaves out the hyperfine field of that order, which would split it.", "The remaining notes are on the crystal's structure and ground state.", "The magnetic orders were compared without spin–orbit coupling, which is strong on Ru, and can change which is lowest.", "r²SCAN can choose the wrong magnetic order, or give one to a crystal that really has none."], "caution": "The crystal's structure or ground state is in some doubt; see the notes after the results.", "values": {"sites": {"Li1": {"Vzz_1e21_V_per_m2": 0.073, "asymmetry": 0.76, "Vzz_axis": "at 45° to its shortest bond (to O)", "isotope": "7Li", "quadrupole_coupling_size_MHz": 0.071, "highest_NQR_line_MHz": 0.039}, "Li2": {"Vzz_1e21_V_per_m2": 0.085, "asymmetry": 0.14, "Vzz_axis": "at 78° to its shortest bond (to O)", "isotope": "7Li", "quadrupole_coupling_size_MHz": 0.082, "highest_NQR_line_MHz": 0.041}, "Li3": {"Vzz_1e21_V_per_m2": -0.072, "asymmetry": 0.58, "Vzz_axis": "at 73° to its shortest bond (to O)", "isotope": "7Li", "quadrupole_coupling_size_MHz": 0.069, "highest_NQR_line_MHz": 0.037}, "Li4": {"Vzz_1e21_V_per_m2": -0.056, "asymmetry": 0.31, "Vzz_axis": "at 58° to its shortest bond (to O)", "isotope": "7Li", "quadrupole_coupling_size_MHz": 0.054, "highest_NQR_line_MHz": 0.028}, "Hf": {"Vzz_1e21_V_per_m2": 5.48, "asymmetry": 0.61, "isotope": "177Hf", "quadrupole_coupling_size_MHz": 447, "highest_NQR_line_MHz": 91.9}, "Ru": {"Vzz_1e21_V_per_m2": 20.8, "asymmetry": 0.16, "isotope": "101Ru", "quadrupole_coupling_size_MHz": 231, "highest_NQR_line_MHz": 68.9}, "O1": {"Vzz_1e21_V_per_m2": 6.41, "asymmetry": 0.17, "isotope": "17O", "quadrupole_coupling_size_MHz": 3.97, "highest_NQR_line_MHz": 1.18}, "O2": {"Vzz_1e21_V_per_m2": 7.1, "asymmetry": 0.38, "isotope": "17O", "quadrupole_coupling_size_MHz": 4.39, "highest_NQR_line_MHz": 1.28}, "O3": {"Vzz_1e21_V_per_m2": 6.59, "asymmetry": 0.34, "isotope": "17O", "quadrupole_coupling_size_MHz": 4.08, "highest_NQR_line_MHz": 1.2}}}, "structure": {"cell": {"a": 5.194, "b": 8.987, "c": 5.173, "beta": 109.26}, "sites": [["Li", "2a", 0, 0, 0], ["Li", "2a", 0, 0.3141, 0], ["Li", "2a", 0, 0.6855, 0], ["Li", "2b", 0, 0.1657, 0.5], ["Hf", "2b", 0, 0.4972, 0.5], ["Ru", "2b", 0, 0.8338, 0.5], ["O", "4c", 0.2306, 0.6693, 0.7358], ["O", "4c", 0.2465, 0.8351, 0.2634], ["O", "4c", 0.2439, 0.9859, 0.7376]], "relaxed_in": "r²SCAN", "starting_structure": "a calculated one from the Open Quantum Materials Database"}, "ground_state": {"method": "r²SCAN", "program": "dft", "energy_above_hull_meV_per_atom": 34, "magnetic_order": "antiferromagnetic"}, "notes_on_the_results": {"notes": ["The remaining notes are on the crystal's structure and ground state.", "Without a U, the gap in r²SCAN of a compound with moments on an open d shell can be several times too narrow."]}, "run_times": {"this_property": ["r²SCAN single point with electric field gradients (24 atoms, 384 k-points, spin-polarised): 2.0 min on 16 vCPUs (Intel Xeon)."]}}